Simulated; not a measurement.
{"formula": "EuCuAs", "space_group": "P6_3/mmc", "property": "phonon spectrum", "method": {"name": "harmonic phonons by finite displacements in r²SCAN", "program": "The DFT code for the forces and phonopy 4.13 for the interpolation, with our own scripts for the force constants and sums", "known_error": "In our tests on crystals that r²SCAN makes magnetic metals, the highest optical frequency at Γ, without any longitudinal shift, was typically 4% from the measured one and at worst 19% (12 crystals), but it gave a stable ferromagnet (hcp Co) a large imaginary mode in two programs."}, "notes": ["The force constants are from frozen waves at 8 distinct wavevectors, on a superlattice that is at least 16 Å across.", "The electrons are smeared by 0.15 eV, which weakens any anomaly that comes from the Fermi surface.", "The sums over the modes are given whether or not the crystal survives to each temperature, and leave out anharmonicity, thermal expansion, the electrons' part and the spins' part.", "The k-points can move a metal's low modes far: in our tests a denser mesh raised one by half in one metal, and made a large imaginary one real in another.", "An instability that the Fermi surface causes between the calculated wavevectors could be missed, as could a weak one to a uniform strain.", "The Debye temperature is that of a Debye spectrum with the same mean frequency, and can lie far from the usual one, which rests on the sound waves.", "The dispersion's lines are in the reciprocal axes of the conventional cell, and run from Γ up to the wave that doubles the primitive cell. A point with * is interpolated, which is least sure for the lowest branches, and can make a real mode imaginary.", "The remaining notes are on the crystal's structure and ground state.", "r²SCAN puts Eu's filled 4f levels too high, which narrows the gap of a compound of divalent Eu or closes it, and its volume can be 5% too small.", "r²SCAN can choose the wrong magnetic order in a metal."], "structure": {"cell": {"a": 4.184, "c": 8.326}, "sites": [["Eu", "2a", 0, 0, 0], ["Cu", "2c", "1/3", "2/3", 0.25], ["As", "2d", "1/3", "2/3", 0.75]], "relaxed_in": "r²SCAN", "starting_structure": "a calculated one from the Materials Project"}, "values": {"has_imaginary_modes": false, "highest_frequency_cm-1": 235, "optical_frequencies_at_gamma_cm-1": [79, 79, 86, 86, 102, 104, 111, 111, 121, 123, 124, 218, 218, 220, 220], "frequencies_at_zone_boundary_cm-1": {"A": [46, 46, 46, 46, 67, 67, 104, 104, 104, 104, 106, 106, 135, 135, 219, 219, 219, 219], "M": [68, 80, 83, 83, 90, 98, 99, 99, 101, 110, 112, 124, 164, 167, 207, 209, 225, 227], "L": [80, 80, 81, 81, 85, 85, 98, 98, 111, 111, 117, 117, 166, 166, 208, 208, 226, 226]}, "dispersion_cm-1": {"(ζ, 0, 0)": {"ζ = 0": [0, 0, 0, 79, 79, 86, 86, 102, 103, 111, 111, 121, 123, 124, 218, 218, 220, 220], "ζ = 1/8*": [28, 30, 49, 76, 80, 89, 93, 105, 106, 110, 115, 121, 122, 124, 219, 219, 221, 221], "ζ = 1/4": [52, 54, 71, 81, 83, 94, 95, 108, 109, 113, 116, 122, 130, 138, 218, 220, 222, 224], "ζ = 3/8*": [69, 72, 72, 82, 91, 96, 98, 104, 107, 110, 115, 123, 152, 157, 213, 214, 224, 226], "ζ = 1/2": [68, 80, 83, 83, 90, 98, 99, 99, 101, 110, 112, 124, 164, 167, 207, 209, 225, 227]}, "(ζ, ζ, 0)": {"ζ = 0": [0, 0, 0, 79, 79, 86, 86, 102, 103, 111, 111, 121, 123, 124, 218, 218, 220, 220], "ζ = 1/6*": [59, 62, 70, 82, 89, 93, 103, 111, 112, 114, 114, 122, 133, 141, 215, 216, 225, 228], "ζ = 1/4": [72, 79, 79, 83, 91, 94, 106, 113, 114, 114, 116, 122, 157, 159, 202, 204, 232, 232], "ζ = 1/3*": [78, 78, 87, 88, 88, 91, 107, 107, 119, 119, 120, 120, 170, 170, 192, 192, 234, 235], "ζ = 1/2": [68, 80, 83, 83, 90, 98, 99, 99, 101, 110, 112, 124, 164, 167, 207, 209, 225, 227]}, "(0, 0, ζ)": {"ζ = 0": [0, 0, 0, 79, 79, 86, 86, 102, 103, 111, 111, 121, 123, 124, 218, 218, 220, 220], "ζ = 1/8*": [12, 12, 18, 74, 74, 90, 90, 99, 104, 110, 110, 115, 124, 129, 218, 218, 220, 220], "ζ = 1/4*": [24, 24, 36, 66, 66, 92, 95, 95, 104, 109, 109, 110, 128, 134, 218, 218, 220, 220], "ζ = 3/8*": [35, 35, 52, 56, 56, 81, 100, 100, 105, 107, 107, 108, 132, 136, 219, 219, 219, 219], "ζ = 1/2": [46, 46, 46, 46, 67, 67, 104, 104, 104, 104, 106, 106, 135, 135, 219, 219, 219, 219]}}, "density_of_states": {"bin_width_cm-1": 20, "percent_of_modes": [0, 1, 3, 13, 18, 29, 6, 4, 4, 1, 10, 11]}, "mean_frequency_cm-1": 128, "mean_frequency_by_element_cm-1": {"Eu": 88, "Cu": 141, "As": 155}, "debye_temperature_of_the_mean_frequency_K": 245, "widest_gap_cm-1": 22, "branch_groups": [{"branches": 14, "range_cm-1": [0, 170], "kinetic_energy_percent": {"Eu": 43, "Cu": 33, "As": 25}}, {"branches": 4, "range_cm-1": [192, 235], "kinetic_energy_percent": {"As": 64, "Cu": 35}}], "zero_point_energy_meV_per_atom": 23.8, "vibrational_free_energy_meV_per_atom": {"50 K": 23, "100 K": 18, "200 K": -7, "298 K": -43, "600 K": -196, "1000 K": -460}, "vibrational_entropy_J_per_K_mol_atoms": {"50 K": 5.2, "100 K": 15.5, "200 K": 30.2, "298 K": 39.6, "600 K": 56.7, "1000 K": 69.4}, "isochoric_heat_capacity_J_per_K_mol_atoms": {"50 K": 10.5, "100 K": 18.7, "200 K": 23.0, "298 K": 24.0, "600 K": 24.7, "1000 K": 24.9}, "isochoric_specific_heat_at_298_K_J_per_g_K": 0.248, "mean_on_site_force_constant_N_per_m": {"Eu": 75, "Cu": 84, "As": 120}, "rms_displacement_along_one_axis_at_298_K_Å": {"Eu": 0.089, "Cu": 0.096, "As": 0.086}, "rms_displacement_along_one_axis_at_0_K_Å": {"Eu": 0.037, "Cu": 0.047, "As": 0.042}, "rms_displacement_by_axis_at_298_K_Å": {"Eu": {"c": 0.087, "perpendicular to c": 0.09}, "Cu": {"c": 0.111, "perpendicular to c": 0.087}, "As": {"c": 0.106, "perpendicular to c": 0.074}}}, "ground_state": {"method": "r²SCAN", "program": "dft", "energy_above_hull_meV_per_atom": 0, "magnetic_order": "ferromagnetic"}, "notes_on_the_results": {"notes": ["The zone's boundary is listed only where a wave doubles the cell. The softest mode there has 55% of its kinetic energy on Eu, 23% on As and 21% on Cu, and moves the atoms mostly perpendicular to c.", "The forces are those of its calculated ferromagnetic order at 0 K."]}, "run_times": {"this_property": ["r²SCAN single point (6 atoms, 864 k-points, spin-polarised): 53 s on 4 vCPUs (Intel Xeon).", "r²SCAN single point, 27 runs (spin-polarised): from 68 s (6 atoms, 864 k-points) to 15 min (24 atoms, 216 k-points) on 16 vCPUs (Intel Xeon), summing to 2.4 h.", "phonopy, phonon spectrum and thermal properties from given force constants (6 atoms): 2 s on 4 vCPUs (AMD EPYC).", "phonopy, phonon density of states from given force constants (6 atoms): 2 s on 4 vCPUs (AMD EPYC).", "phonopy, phonon dispersion from given force constants (6 atoms): 2 s on 4 vCPUs (AMD EPYC).", "Together these used 39 vCPU-hours."]}}